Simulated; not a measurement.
{"formula": "Sc2Mg2Pd", "space_group": "I4/mmm", "property": "electric field gradients and quadrupole couplings", "method": {"name": "r²SCAN", "program": "our DFT code", "known_error": "In our tests on 74 crystals, 83 quadrupole couplings of various elements lay typically 10% from the measured ones, and within 25% four times in five, though small ones can be far off."}, "notes": ["The gradients are for atoms at rest. Vzz is the tensor's principal value of largest size. A coupling is the size of eQVzz/h, for the isotope's tabulated quadrupole moment Q (Stone, IAEA, INDC(NDS)-0833, 2021).", "The gradient at Pd is what is left of large parts that cancel. In our repeats of gradients over 0.3 × 10²¹ V/m² that passed our other checks, our DFT code's and VASP's sizes differed by over a quarter at 3 of 36 sites of Pd and 12 of 55 of Pt."], "caution": "Some of these results are doubtful; see the notes after them.", "values": {"sites": {"Sc": {"Vzz_1e21_V_per_m2": 0.4, "asymmetry": 0.0, "Vzz_axis": "along c", "isotope": "45Sc", "quadrupole_coupling_size_MHz": 2.14, "highest_NQR_line_MHz": 0.459}, "Mg": {"Vzz_1e21_V_per_m2": 0.06, "asymmetry": 0.0, "isotope": "25Mg", "quadrupole_coupling_size_MHz": 0.273, "highest_NQR_line_MHz": 0.082}, "Pd": {"Vzz_1e21_V_per_m2": 0.01}}}, "structure": {"cell": {"a": 3.321, "c": 19.149}, "sites": [["Sc", "4e", 0, 0, 0.4171], ["Mg", "4e", 0, 0, 0.1985], ["Pd", "2a", 0, 0, 0]], "relaxed_in": "r²SCAN", "starting_structure": "a calculated one from the Alexandria database"}, "ground_state": {"method": "r²SCAN", "program": "our DFT code", "energy_above_hull_meV_per_atom": 23, "magnetic_order": "none"}, "notes_on_the_results": {"notes": ["At Mg and Pd, a coarser mesh of k-points may change the gradient by up to a quarter, or by 0.04 × 10²¹ V/m² where it is small.", "At Pd the asymmetry comes out as 0.00, and 105Pd's coupling and highest NQR line as 0.165 and 0.05 MHz. Only Vzz is given as a value, and it shows only that the gradient is near zero, since in a metal so small a one may be mostly the k-mesh's noise."]}, "run_times": {"this_property": ["Our DFT code, r²SCAN single point with electric field gradients, 2 runs (5 atoms): 20 s (2,048 k-points) and 29 s (3,888 k-points) on 4 vCPUs (AMD EPYC)."]}}